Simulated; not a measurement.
{"material": "Pm-3m SrHg(100) on Fm-3m HfN(100)", "family": "joints between two conductors", "design": {"substrate": "HfN", "film": "SrHg", "fit": 1}, "method": "One abrupt interface between two stoichiometric slabs in vacuum, at 0 K, with the film strained to the substrate. Indices are on the axes of each space group's standard setting. Each crystal was relaxed beforehand in r²SCAN+rVV10 in VASP. The learned potential PET-MAD ranked its faces and endings, and with D3 chose the arrangement, and but for magnetic metals and some other magnets set the film's thinning and inner displacements and each slab's far face, which DFT holds as they are. r²SCAN+rVV10 in our DFT code (PAW, 480 eV, dipole correction) relaxed up to 6 Å on each side of the interface, and the same atoms of each slab alone, for up to three pairs of endings. The values are those of the pair with the highest work of separation less the cost of its two cuts, which is the potential's less what the bare slabs gain in DFT.", "check_against_measurements": {"summary": "The works were compared with published values for 30 pairs. The 6 pairs of solid elements, whose values rest on estimated surface energies, were 0.27 J/m² off (root mean square), but the 24 of a metal on a carbide, nitride or boride, mostly measured as liquid drops and then raised by 28% (the median by which the solid metals' calculated surface energies exceed their liquids' measured surface tensions), were 1.3 J/m² too high on average, and their differences hardly beat predicting none (1.15 against 1.26 J/m²). The work functions of 41 faces, nearly all of elements, were 0.31 eV off, and 0.11 eV too low on average. Works between other compounds, and the distance, are unchecked. About a fifth of the library was added after this comparison: most of its magnets, ordered alloys and semimetals, every crystal of over 24 atoms, and those with Pr, Nd or a noble gas.", "properties": {"work of separation": {"bar": "missed, with an error in a change of 1.18 J/m², against a bar of 0.45 and 1.44 for predicting no change", "least_change_taken_as_resolved": "1.45 J/m²"}, "contact potential": {"bar": "missed, with an error in a change of 0.41 eV, against a bar of 0.30 and 0.82 for predicting no change", "least_change_taken_as_resolved": "0.45 eV"}}}, "warnings": ["Nothing tests how far the two crystals would react in time, or whether this interface could be grown. Other faces, endings or oxygen contents can give very different values."], "substrate": {"formula": "HfN", "space_group": "Fm-3m", "lattice_lengths_A": [4.514, 4.514, 4.514], "face": "(100)", "cells_in_the_ending": 1, "outer_planes_before_relaxing": "HfN, HfN at 2.3 Å", "on_the_relaxed_bare_face": "each element's outermost atom lies at a depth of 0.0 Å for N and 0.2 Å for Hf", "bare_work_function_eV": 2.17}, "film": {"formula": "SrHg", "space_group": "Pm-3m", "lattice_lengths_A": [3.949, 3.949, 3.949], "face": "(100)", "cells_in_the_ending": 1, "outer_planes_before_relaxing": "Hg, Sr at 2.0 Å", "on_the_relaxed_bare_face": "each element's outermost atom lies at a depth of 0.0 Å for Hg and 1.7 Å for Sr", "note": "The lattice lengths are the unstrained crystal's, and the bare levels the strained film's.", "bare_work_function_eV": 3.92}, "fit": "5 cells of SrHg(100) on 8 of HfN(100), with [02-1] along [001], in 81.5 Å² and 126 atoms; the film is strained by +2.2% and +2.2% in the plane and −1.8% along its normal", "values": {"work_of_separation_J_per_m2": 1.42, "shortest_distance_across_A": 2.81, "contact_potential_eV": 1.75}, "standard_errors": {}, "definitions": {"work_of_separation_J_per_m2": "The energy to part the interface into two relaxed slabs, with the film still strained.", "shortest_distance_across_A": "The shortest distance between an atom of the substrate and one of the film.", "contact_potential_eV": "The film's work function less the substrate's, on the bare faces that join."}, "search": ["the learned potential PET-MAD, with D3's dispersion, relaxed 32 placings of 2 pairs of endings, and has a work of separation of 1.13 J/m² for this one", "HfN ends, before relaxing and in one cell of its face, in HfN, HfN at 2.3 Å", "SrHg ends, before relaxing and in one cell of its face, in Hg, Sr at 2.0 Å"], "other_endings": ["in the same DFT with SrHg ending in Sr, Hg at 2.0 Å, which ranks 0.60 J/m² behind: contact potential +0.85 eV and work of separation 0.82 J/m², with a bare work function of 3.01 eV for SrHg and Sr–N nearest across (its joined cell's furthest atom, of Sr, moved 0.27 Å)"], "bonding": "shortest distance across 2.81 Å (Hg–N, the film's atom first); contacts within 1.17 times their covalent radii and 0.7 Å of both atoms' shortest: Hg–Hf 9.8 per nm² at 2.91–3.28 Å", "structure": {"cell_A": [[6.384, 6.384, 0.0], [-6.384, 6.384, 0.0], [0.0, 0.0, 38.4]], "symbols": "Hf N Hf N Hf N Hf N Hf N Hf N Hf N Hf N Hf N Hf N Hf N Hf N Hf N Hf N Hf N Hf N Hf N Hf N Hf N Hf N Hf N Hf N Hf N Hf N Hf N Hf N Hf N Hf N Hf N Hf N Hf N Hf N Hf N Hf N Hf N Hf N Hf N Hf N Hf N Hf N Hf N Hf N Hf N Hf N Hf N Hf N Hf N Hf N Sr Hg Sr Hg Sr Hg Sr Hg Sr Hg Sr Hg Sr Hg Sr Hg Sr Hg Sr Hg Sr Hg Sr Hg Sr Hg Sr Hg Sr Hg", "substrate_atoms": 96, "positions_from_the_learned_potential_A": [[-1.59, 4.79, 7.72], [-3.19, 3.19, 7.52], [-3.19, 3.19, 9.88], [-1.59, 4.79, 9.86], [-1.6, 4.79, 12.13], [-3.19, 3.19, 12.13], [-3.19, 3.2, 14.4], [-1.59, 4.79, 14.35], [-1.59, 4.79, 16.62], [-3.19, 3.2, 16.69], [-3.18, 3.19, 18.88], [-1.58, 4.79, 18.87], [-1.59, 7.98, 7.72], [-3.19, 6.38, 7.52], [-3.19, 6.38, 9.88], [-1.59, 7.98, 9.86], [-1.6, 7.98, 12.13], [-3.19, 6.38, 12.13], [-3.19, 6.39, 14.4], [-1.59, 7.98, 14.35], [-1.59, 7.98, 16.62], [-3.18, 6.39, 16.72], [-3.19, 6.36, 18.92], [-1.56, 7.98, 18.83], [-4.78, 7.98, 7.72], [-6.38, 6.38, 7.52], [-6.38, 6.38, 9.88], [-4.78, 7.98, 9.86], [1.6, 1.6, 12.13], [0.0, 0.0, 12.13], [-0.0, 0.0, 14.4], [-4.79, 7.98, 14.35], [-4.79, 7.97, 16.62], [6.38, 6.38, 16.74], [-0.0, 0.02, 18.95], [-4.79, 7.96, 18.83], [1.6, 4.79, 7.72], [0.01, 3.19, 7.52], [0.0, 3.19, 9.88], [1.6, 4.79, 9.86], [1.6, 4.79, 12.13], [0.0, 3.19, 12.13], [-0.0, 3.19, 14.4], [1.6, 4.79, 14.35], [1.6, 4.78, 16.62], [0.0, 3.19, 16.71], [-0.01, 3.19, 18.9], [1.6, 4.76, 18.83], [1.6, 7.98, 7.72], [0.01, 6.38, 7.52], [0.0, 6.38, 9.88], [1.6, 7.98, 9.86], [1.6, 7.98, 12.13], [0.0, 6.38, 12.13], [0.0, 6.38, 14.4], [1.6, 7.98, 14.35], [1.59, 7.98, 16.62], [0.01, 6.38, 16.73], [-0.0, 6.39, 18.95], [1.59, 8.0, 18.84], [-4.78, 4.79, 7.72], [0.01, 9.58, 7.52], [0.0, 9.57, 9.88], [-4.78, 4.79, 9.86], [-4.79, 4.79, 12.13], [-0.0, 9.58, 12.13], [0.0, 9.58, 14.4], [-4.79, 4.79, 14.35], [-4.79, 4.8, 16.62], [-0.0, 9.59, 16.73], [0.02, 9.58, 18.94], [-4.78, 4.81, 18.85], [-1.59, 11.17, 7.72], [-3.19, 9.58, 7.52], [-3.19, 9.57, 9.88], [-1.59, 11.17, 9.86], [4.79, 4.79, 12.13], [3.19, 3.19, 12.13], [-3.19, 9.58, 14.4], [-1.59, 11.17, 14.35], [4.78, 4.79, 16.62], [-3.19, 9.57, 16.74], [-3.2, 9.56, 18.95], [4.76, 4.79, 18.83], [-1.59, 1.6, 7.72], [3.2, 6.38, 7.52], [3.19, 6.38, 9.88], [-1.59, 1.6, 9.86], [-1.6, 1.6, 12.13], [3.19, 6.38, 12.13], [3.19, 6.38, 14.4], [4.79, 7.98, 14.35], [4.78, 7.98, 16.62], [3.18, 6.38, 16.73], [3.18, 6.39, 18.93], [4.77, 7.97, 18.87], [4.14, 7.48, 30.88], [-0.96, 11.31, 29.06], [4.14, 7.48, 27.08], [-0.93, 11.32, 25.26], [4.23, 7.39, 23.14], [-1.1, 11.09, 21.48], [-4.79, 6.2, 30.88], [-3.52, 3.65, 29.06], [-4.79, 6.2, 27.08], [-3.5, 3.65, 25.08], [-4.85, 6.19, 23.11], [-3.52, 3.56, 21.76], [2.87, 3.64, 30.88], [-2.24, 7.48, 29.06], [2.87, 3.65, 27.08], [-2.25, 7.46, 25.24], [2.9, 3.65, 23.4], [-2.29, 7.7, 21.53], [0.31, 8.75, 30.88], [1.59, 6.2, 29.06], [0.31, 8.75, 27.08], [1.58, 6.22, 25.18], [0.29, 8.71, 23.24], [1.66, 6.11, 21.65], [-0.96, 4.92, 30.88], [0.31, 2.37, 29.06], [-0.96, 4.92, 27.08], [0.27, 2.36, 25.12], [-1.03, 5.05, 23.15], [0.37, 2.54, 21.74]], "relaxed_positions_A": [[-1.59, 4.79, 7.72], [-3.19, 3.19, 7.52], [-3.19, 3.19, 9.88], [-1.59, 4.79, 9.86], [-1.6, 4.79, 12.13], [-3.19, 3.19, 12.13], [-3.19, 3.19, 14.42], [-1.6, 4.79, 14.31], [-1.59, 4.79, 16.59], [-3.19, 3.2, 16.74], [-3.18, 3.18, 18.92], [-1.58, 4.79, 18.85], [-1.59, 7.98, 7.72], [-3.19, 6.38, 7.52], [-3.19, 6.38, 9.88], [-1.59, 7.98, 9.86], [-1.6, 7.98, 12.13], [-3.19, 6.38, 12.13], [-3.19, 6.38, 14.42], [-1.6, 7.98, 14.32], [-1.59, 7.98, 16.61], [-3.19, 6.38, 16.76], [-3.2, 6.36, 18.94], [-1.56, 7.98, 18.82], [-4.78, 7.98, 7.72], [-6.38, 6.38, 7.52], [-6.38, 6.38, 9.88], [-4.78, 7.98, 9.86], [1.6, 1.6, 12.13], [0.0, 0.0, 12.13], [-0.0, 0.0, 14.42], [-4.79, 7.98, 14.31], [-4.79, 7.98, 16.61], [6.37, 6.38, 16.78], [-0.0, 0.02, 18.96], [-4.8, 7.96, 18.82], [1.6, 4.79, 7.72], [0.01, 3.19, 7.52], [0.0, 3.19, 9.88], [1.6, 4.79, 9.86], [1.6, 4.79, 12.13], [0.0, 3.19, 12.13], [-0.01, 3.19, 14.42], [1.59, 4.79, 14.31], [1.6, 4.78, 16.6], [-0.0, 3.18, 16.75], [-0.01, 3.2, 18.93], [1.6, 4.76, 18.82], [1.6, 7.98, 7.72], [0.01, 6.38, 7.52], [0.0, 6.38, 9.88], [1.6, 7.98, 9.86], [1.6, 7.98, 12.13], [0.0, 6.38, 12.13], [-0.0, 6.38, 14.42], [1.6, 7.98, 14.31], [1.59, 7.98, 16.6], [0.0, 6.38, 16.77], [-0.0, 6.39, 18.96], [1.59, 8.0, 18.82], [-4.78, 4.79, 7.72], [0.01, 9.58, 7.52], [0.0, 9.57, 9.88], [-4.78, 4.79, 9.86], [-4.79, 4.79, 12.13], [0.0, 9.58, 12.13], [0.0, 9.58, 14.42], [-4.79, 4.79, 14.31], [-4.79, 4.8, 16.6], [0.0, 9.59, 16.77], [0.02, 9.58, 18.96], [-4.78, 4.81, 18.83], [-1.59, 11.17, 7.72], [-3.19, 9.58, 7.52], [-3.19, 9.57, 9.88], [-1.59, 11.17, 9.86], [4.79, 4.79, 12.13], [3.19, 3.19, 12.13], [-3.19, 9.57, 14.42], [-1.6, 11.17, 14.32], [4.78, 4.78, 16.61], [-3.19, 9.56, 16.78], [-3.2, 9.56, 18.99], [4.75, 4.79, 18.82], [-1.59, 1.6, 7.72], [3.2, 6.38, 7.52], [3.19, 6.38, 9.88], [-1.59, 1.6, 9.86], [-1.6, 1.6, 12.13], [3.19, 6.38, 12.13], [3.19, 6.39, 14.42], [4.79, 7.98, 14.31], [4.78, 7.97, 16.59], [3.18, 6.38, 16.77], [3.19, 6.38, 18.96], [4.77, 7.97, 18.85], [4.15, 7.47, 30.89], [-0.96, 11.31, 29.07], [4.15, 7.48, 27.08], [-0.92, 11.31, 25.16], [4.25, 7.4, 23.12], [-0.87, 11.14, 21.52], [-4.79, 6.2, 30.89], [-3.51, 3.65, 29.07], [-4.79, 6.2, 27.08], [-3.52, 3.63, 25.01], [-4.81, 6.19, 23.17], [-3.58, 3.54, 21.78], [2.87, 3.64, 30.89], [-2.24, 7.48, 29.07], [2.87, 3.65, 27.08], [-2.28, 7.47, 25.13], [2.92, 3.74, 23.31], [-2.41, 7.68, 21.55], [0.32, 8.75, 30.89], [1.59, 6.2, 29.07], [0.32, 8.75, 27.08], [1.59, 6.22, 25.1], [0.24, 8.69, 23.26], [1.62, 6.23, 21.6], [-0.96, 4.92, 30.89], [0.32, 2.37, 29.07], [-0.96, 4.92, 27.08], [0.33, 2.39, 25.04], [-1.02, 5.02, 23.07], [0.42, 2.47, 21.73]], "largest_force_eV_per_A": 0.03}, "run_times": ["structure search with the learned potential PET-MAD and D3 (126 atoms): 168 s on 16 vCPUs (AMD EPYC).", "r²SCAN+rVV10 relaxation of a slab in our DFT code, 3 runs (96 to 126 atoms): 114 to 523 s each on 16 vCPUs (AMD EPYC, Intel Xeon).", "r²SCAN+rVV10 single point of a slab in our DFT code, 3 runs (96 to 126 atoms): 144 to 789 s each on 16 vCPUs (AMD EPYC, Intel Xeon).", "r²SCAN+rVV10 relaxation of a slab in our DFT code, 2 runs (30 atoms): 80 to 93 s each on 16 vCPUs (Intel Xeon).", "r²SCAN+rVV10 single point of a slab in our DFT code, 2 runs (30 atoms): 147 to 156 s each on 16 vCPUs (Intel Xeon)."]}